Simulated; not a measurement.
{"formula": "Ti2Fe5AlB2", "space_group": "P4/mbm", "property": "Bader charges", "method": {"name": "r²SCAN, with Bader's analysis of the density", "program": "our DFT code", "known_error": "In our tests on over 100 crystals, our DFT code's and VASP's mean charges of an element differed by 0.01 e in the median, and by about 0.3 e at most, in perchlorates, where our DFT code's match a calculation with all the electrons."}, "notes": ["Sites are numbered by element in the order of the structure's list, and are given only where an element's atoms differ by 0.05 e or more.", "A Bader charge is not an oxidation state: in a salt it's usually smaller, and in an alloy it also counts how the atoms share the space.", "Our own script averages the atoms' charges, and gives any maximum of the density on a bond between two like atoms of a non-metal or metalloid to those atoms.", "Electrons between the atoms, as in an electride, count as an atom's unless the density has a maximum there.", "The remaining notes are on the crystal's structure and ground state.", "r²SCAN puts the magnetic metals Cr, Fe and Co too low in energy beside many of their compounds, so one that has been made can seem unstable, most of all where that element is among its competing phases.", "r²SCAN can give a metal moments that are too large, or that the real one lacks, and can choose the wrong order."], "structure": {"cell": {"a": 8.448, "c": 3.013}, "sites": [["Ti", "4g", 0.1751, 0.6751, 0], ["Fe", "2c", 0, 0.5, 0.5], ["Fe", "8j", 0.0685, 0.2196, 0.5], ["Al", "2a", 0, 0, 0], ["B", "4g", 0.3775, 0.8775, 0]], "relaxed_in": "r²SCAN", "starting_structure": "a calculated one from the Alexandria database"}, "values": {"mean_charges_e": {"Ti": 1.45, "Fe": -0.59, "Al": 1.63, "B": -0.79}, "charges_of_unlike_sites_e": {"Fe1": -0.18, "Fe2": -0.69}, "mean_basin_volumes_Å3": {"Ti": 9.2, "Fe": 13.1, "Al": 6.6, "B": 8.6}}, "ground_state": {"method": "r²SCAN", "program": "our DFT code", "energy_above_hull_meV_per_atom": 153, "magnetic_order": "ferrimagnetic"}, "run_times": {"this_property": ["Our DFT code, r²SCAN single point with Bader charges (20 atoms, 400 k-points, spin-polarised): 58 s on 16 vCPUs (AMD EPYC)."]}}